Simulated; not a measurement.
{"formula": "La2Sb", "space_group": "P4/nmm", "property": "relaxed structure and formation energy", "method": {"name": "r²SCAN+rVV10", "program": "dft", "known_error": "On compounds with a large volume per atom in our tests, it missed measured formation enthalpies by 0.06 eV per atom and volumes by 1.7% on average. Its competing phases and elements may have used any of our builds. Put on one zero, their energies agreed within 0.13 meV per atom in nine of ten, but about one magnetic run in fifty ended in another state."}, "notes": ["A learned potential took the relaxation's first steps, and DFT finished it. No distortion of lower symmetry was looked for, except any that an order of spins or orbitals brings, so the crystal may be unstable against one.", "The values with spin–orbit coupling rest on a further run, with no atom moved and the spins started along c. All the others leave it out.", "The hull is built from a list of measured and predicted phases of these elements, in the same method. Most of those were relaxed by a learned potential and then loosely by DFT, which in a few left the potential's cell as it was.", "The states at the Fermi level are averaged over about 0.1 eV.", "A label such as La1 counts that element's sites, in the structure's order.", "The formation energy is relative to double hcp La and rhombohedral Sb.", "r²SCAN+rVV10 can give a metal moments that are too large, or that the real one lacks, and can choose the wrong order."], "structure": {"origin_choice": 2, "cell": {"a": 4.622, "c": 9.239}, "sites": [["La", "2a", 0.75, 0.25, 0], ["La", "2c", 0.25, 0.25, 0.3643], ["Sb", "2c", 0.25, 0.25, 0.7273]], "relaxed_in": "r²SCAN+rVV10", "before_relaxation": {"source": "a calculated one from the Alexandria database", "space_group": "P4/nmm", "origin_choice": 2, "cell": {"a": 4.67, "c": 9.13}, "sites": [["La", "2a", 0.75, 0.25, 0], ["La", "2c", 0.25, 0.25, 0.3588], ["Sb", "2c", 0.25, 0.25, 0.7222]]}}, "values": {"formation_energy_eV_per_atom": -1.052, "energy_above_hull_meV_per_atom": 39, "cohesive_energy_eV_per_atom": 4.8, "band_gap_eV": 0.0, "states_at_fermi_level_per_eV_per_atom": 0.59, "unenhanced_sommerfeld_coefficient_mJ_per_K2_per_mol_of_atoms": 1.39, "density_g_per_cm3": 6.72, "volume_Å3_per_atom": 32.9, "magnetic_order": "ferromagnetic", "kind_of_order_is_decided_in_this_method": true, "net_moment_μB_per_formula_unit": 0.69, "formation_energy_with_spin_orbit_eV_per_atom": -1.054, "band_gap_with_spin_orbit_eV": 0.0, "states_at_fermi_level_with_spin_orbit_per_eV_per_atom": 0.61, "dimensions_of_bonding": 3, "is_polar": false, "nearest_neighbours_Å": {"La–La": 3.27, "La–Sb": 3.35}, "neighbours": {"La1": "8 La (4 at 3.27 and 4 at 4.08 Å) and 4 Sb at 3.42 Å", "La2": "5 Sb (1 at 3.35 and 4 at 3.38 Å) and 8 La (4 at 4.08 and 4 at 4.12 Å)", "Sb": "9 La (1 at 3.35, 4 at 3.38 and 4 at 3.42 Å)"}, "lowest_mixture_of_other_formulas": [{"formula": "La5Sb3", "space_group": "P6_3/mcm", "share_of_atoms": 0.889, "formation_energy_eV_per_atom": -1.187, "structure_is_from": "the Materials Project"}, {"formula": "La", "share_of_atoms": 0.111}], "energy_above_that_mixture_meV_per_atom": 3}, "measured": ["Measured on La2Sb (I4/mmm): band gap 0 eV (a metal, no gap).", "Measured on La2Sb (I4/mmm): density 6.87 g/cm³ (298 K, X-ray density).", "Measured on La2Sb (I4/mmm): formation enthalpy -293.8 kJ/mol (300 K, direct-reaction isoperibol calorimetry).", "Measured on La2Sb (I4/mmm): volume 32.32 Å³/atom (diffraction)."], "notes_on_the_results": {"notes": ["The crystal lies 39 meV per atom above another structure of this formula, a measured one (COD 2106121) in space group I4/mmm. That structure has a formation energy of −1.091 eV per atom and 32.6 Å³ per atom, and is listed with 6 atoms in its primitive cell. On its own mesh of k-points, that structure's gap is zero in r²SCAN+rVV10 (a full calculation may find another magnetic order, and a gap that differs by about 1 eV)."]}, "run_times": {"relaxation_and_ground_state": ["The learned potential PET-MAD, first guess at the structure, which DFT may not use (6 atoms): 11 s on 4 vCPUs (Intel Xeon).", "r²SCAN+rVV10 single point, 7 runs (6 atoms): from 9 s (192 k-points, light settings) to 62 s (192 k-points, spin-polarised, light settings) on 4 vCPUs (Intel Xeon), summing to 3.6 min.", "r²SCAN+rVV10 single point, 7 runs (spin-polarised): from 9 s (6 atoms, 512 k-points) to 52 s (12 atoms, 256 k-points) on 16 vCPUs, summing to 2.8 min.", "r²SCAN+rVV10 relaxation (6 atoms, 192 k-points, spin-polarised, 5 steps): 19 s on 16 vCPUs (Intel Xeon).", "r²SCAN+rVV10 single point with band energies (6 atoms, 512 k-points, bands at 121 k-points, spin-polarised): 21 s on 16 vCPUs (Intel Xeon).", "r²SCAN+rVV10 single point with density of states (6 atoms, 128 k-points, 1,024-point k-mesh for the density of states, spin-polarised): 24 s on 16 vCPUs (Intel Xeon).", "r²SCAN+rVV10+SOC single point with density of states (6 atoms, 128 k-points, 1,024-point k-mesh for the density of states): 42 s on 16 vCPUs (Intel Xeon).", "Together these used 87 vCPU-minutes."]}}